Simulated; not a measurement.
{"formula": "Au6InO8Cl", "space_group": "Fm-3m", "property": "band gap", "method": {"name": "HSE06, without phonons or spin–orbit coupling, but for the values that name the coupling", "program": "dft", "known_error": "In our tests HSE06 closed several narrow gaps, of up to 0.3 eV, and an optical one of 0.75 eV. A zero can also be false where the real crystal has a lower symmetry."}, "notes": ["The calculation keeps the crystal's symmetry, so it could miss a gap that needs orbitals or charges to order, or atoms to pair.", "The change that spin–orbit coupling makes to the gap is from HSE06 made self-consistent with it.", "A gap that the coupling opens usually lies between inverted bands.", "Coordinates of k are in the reciprocal axes of the conventional cell."], "structure": {"cell": {"a": 9.898}, "sites": [["Au", "24d", 0, 0.25, 0.25], ["In", "4a", 0, 0, 0], ["O", "32f", 0.137, 0.137, 0.137], ["Cl", "4b", 0.5, 0.5, 0.5]], "relaxed_in": "r²SCAN", "starting_structure": "a calculated one, made by putting other elements into a structure from the Materials Project or the Crystallography Open Database and relaxing it with the learned potential PET-OMat"}, "values": {"band_gap_eV": 0.0, "band_gap_with_spin_orbit_eV": 0.1, "gap_type_with_spin_orbit": "direct", "valence_top_with_spin_orbit_at": "near k = (0.99, 0.19, 0.19)", "conduction_bottom_with_spin_orbit_at": "near k = (0.99, 0.19, 0.19)", "least_direct_gap_with_spin_orbit_eV": 0.1}, "ground_state": {"method": "r²SCAN", "program": "dft", "energy_above_hull_meV_per_atom": 91, "band_gap_eV": 0.0, "band_gap_with_spin_orbit_eV": 0.0, "magnetic_order": "none"}, "notes_on_the_results": {"notes": ["The remaining notes are on the crystal's structure and ground state.", "Spin–orbit coupling takes the ground state's density of states at the Fermi level from 0.43 to 0.27 per eV per atom."]}, "run_times": {"this_property": ["HSE06 single point with band energies (16 atoms, 4×4×4 k-mesh, bands at 2 k-points): 71 s on 16 vCPUs (Intel Xeon).", "r²SCAN+SOC single point with band energies (16 atoms, 5×5×5 k-mesh, with a search for the band edges over many further k-points): 24 s on 16 vCPUs (Intel Xeon).", "HSE06+SOC single point with band energies, 3 runs (16 atoms, 4×4×4 k-mesh): from 2.6 min (bands at 1 k-point) to 6.2 min (bands at 10 k-points) on 32 vCPUs (Intel Xeon), summing to 14 min.", "Together these used 8.0 vCPU-hours."]}}